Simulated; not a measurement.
{"formula": "Y2Pd3PtGe4", "space_group": "P-4m2", "property": "Bader charges", "method": {"name": "r²SCAN, with Bader's analysis of the density", "program": "our DFT code", "known_error": "In our tests on over 100 crystals, our DFT code's and VASP's mean charges of an element differed by 0.01 e in the median, and by about 0.3 e at most, in perchlorates, where our DFT code's match a calculation with all the electrons."}, "notes": ["Sites are numbered by element in the order of the structure's list, and are given only where an element's atoms differ by 0.05 e or more.", "A Bader charge is not an oxidation state: in a salt it's usually smaller, and in an alloy it also counts how the atoms share the space.", "Our own script averages the atoms' charges, and gives any maximum of the density on a bond between two like atoms of a non-metal or metalloid to those atoms.", "Electrons between the atoms, as in an electride, count as an atom's unless the density has a maximum there.", "The values leave out spin–orbit coupling."], "structure": {"cell": {"a": 4.228, "c": 10.258}, "sites": [["Y", "2g", 0, 0.5, 0.2477], ["Pd", "1a", 0, 0, 0], ["Pd", "2g", 0, 0.5, 0.6318], ["Pt", "1b", 0.5, 0.5, 0], ["Ge", "1c", 0.5, 0.5, 0.5], ["Ge", "1d", 0, 0, 0.5], ["Ge", "2g", 0, 0.5, 0.8669]], "relaxed_in": "r²SCAN", "starting_structure": "a calculated one from the Alexandria database"}, "values": {"mean_charges_e": {"Y": 1.8, "Pd": -0.85, "Pt": -1.07, "Ge": 0.01}, "charges_of_unlike_sites_e": {"Pd1": -0.56, "Pd2": -1.0}, "mean_basin_volumes_Å3": {"Y": 16.0, "Pd": 20.2, "Pt": 22.4, "Ge": 17.1}}, "ground_state": {"method": "r²SCAN", "program": "our DFT code", "energy_above_hull_meV_per_atom": 47, "magnetic_order": "none"}, "run_times": {"this_property": ["Our DFT code, r²SCAN single point with Bader charges (10 atoms, 486 k-points): 44 s on 4 vCPUs (AMD EPYC)."]}}